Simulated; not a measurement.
{"formula": "C8H10CdK2N2", "space_group": "C2/c", "property": "effective masses", "method": {"name": "r²SCAN+rVV10 without spin–orbit coupling or phonons, as the bare bands' conductivity masses, averaged over each edge's carriers at 300 K", "program": "The DFT code and BoltzTraP2 26.3.1"}, "notes": ["A carrier's mass is the harmonic mean over directions.", "The distance to the next band is the least at one k-point, among the states within 0.1 eV of the edge.", "Values are capped at 50 mₑ. A heavier mass is only rough, and the interpolation's noise can make it far too light.", "Coordinates of k are in the reciprocal axes of the conventional cell.", "The remaining notes are on the crystal's structure and ground state.", "The gap in r²SCAN+rVV10 is typically 20 to 30% too narrow, by our tests."], "caution": "Some of these results are doubtful; see the notes after them.", "structure": {"cell": {"a": 14.864, "b": 12.372, "c": 7.214, "beta": 111.24}, "sites": [["K", "4c", 0.25, 0.25, 0], ["K", "4e", 0, 0.1158, 0.25], ["Cd", "4e", 0, 0.8198, 0.25], ["C", "8f", 0.0851, 0.2726, 0.6036], ["C", "8f", 0.1069, 0.0805, 0.9813], ["C", "8f", 0.137, 0.3076, 0.5188], ["C", "8f", 0.1671, 0.0255, 0.1066], ["N", "8f", 0.117, 0.4185, 0.0348], ["H", "8f", 0.0577, 0.387, 0.0539], ["H", "8f", 0.1002, 0.4173, 0.8848], ["H", "8f", 0.1187, 0.4982, 0.0711], ["H", "8f", 0.1819, 0.3382, 0.4436], ["H", "8f", 0.2186, 0.0229, 0.7182]], "relaxed_in": "r²SCAN+rVV10", "starting_structure": "a measured one from the Crystallography Open Database"}, "values": {"electron_mass_mₑ": 3.5, "electron_masses_by_direction_mₑ": {"along b": 1.7, "at 5° from the normal to the ab plane": 6.6, "at 5° from a": 7.8}, "electron_density_of_states_mass_mₑ": 5.5, "effective_density_of_conduction_states_at_300_K_per_cm3": 3.3e+20, "conduction_bottom_at": "zone-boundary point k = (1, 0, 0)", "distance_to_the_next_conduction_band_eV": 0.02, "hole_mass_mₑ": 4.0, "hole_masses_by_direction_mₑ": {"along c": 1.4, "normal to the bc plane": 47, "along b": "over 50"}, "hole_density_of_states_mass_mₑ": 5.7, "effective_density_of_valence_states_at_300_K_per_cm3": 3.4e+20, "valence_top_at": "Γ", "distance_to_the_next_valence_band_eV": 0.12}, "ground_state": {"method": "r²SCAN+rVV10", "program": "dft", "energy_above_hull_meV_per_atom": 421, "magnetic_order": "none"}, "notes_on_the_results": {"notes": ["The conduction band comes within 0.02 eV of its bottom at Γ too.", "Holes, whose edge lies at Γ: 1.42 mₑ along c, 47.4 normal to the bc plane and 60 along b, with a harmonic mean of 4.03. Their density-of-states mass, with all bands and valleys, is 5.73 mₑ. At the edge's own wavevector, the next band lies 0.24 eV lower. Among the states within 0.1 eV of the edge, that vertical distance falls to about 0.12 eV.", "The remaining notes are on the crystal's structure and ground state.", "Its volume ends 7% smaller than in the measured structure from which it began."], "on_the_method": {"known_error": "We have no test on bands as narrow as its electrons' and holes', whose masses depend strongly on the functional, and whose real carriers often hop as small polarons."}}, "run_times": {"this_property": ["r²SCAN+rVV10 single point with band energies, 5 runs (46 atoms, 18 k-points): from 12 s (bands at 33 k-points) to 47 s (bands at 320 k-points) on 16 vCPUs (AMD EPYC), summing to 3.0 min.", "BoltzTraP2, band interpolation and Boltzmann transport (46 atoms, 13 bands, 487 irreducible k-points): 9 s on 4 vCPUs (AMD EPYC).", "Together these used 49 vCPU-minutes."]}}